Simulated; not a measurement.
{"formula": "ZrVNi", "space_group": "Imma", "property": "electric field gradients and quadrupole couplings", "method": {"name": "r²SCAN", "program": "our DFT code", "known_error": "In our tests on 74 crystals, none a known magnet or with a U, 83 quadrupole couplings lay typically 10% from the measured ones, but small ones can be far off, and in four salts with nearly degenerate d orbitals Fe's Mössbauer splittings were mostly 1.6 to 3 times too large."}, "notes": ["The gradients are for atoms at rest. Vzz is the tensor's principal value of largest size. A coupling is the size of eQVzz/h, for the isotope's tabulated quadrupole moment Q (Stone, IAEA, INDC(NDS)-0833, 2021).", "The gradient at Ni is less sure than the known error says. In our repeats of gradients over 0.3 × 10²¹ V/m² that passed our other checks, our DFT code's and VASP's sizes differed by over a quarter at 17 of 48 sites of Ni and 12 of 44 of Ir, against 4% of all others.", "The remaining notes are on the crystal's structure and ground state.", "r²SCAN can give a metal moments that are too large, or that the real one lacks, and can choose the wrong order."], "caution": "Some of these results are doubtful; see the notes after them.", "values": {"sites": {"Zr": {"Vzz_1e21_V_per_m2": -3.4, "asymmetry": 0.79, "isotope": "91Zr", "quadrupole_coupling_size_MHz": 14.5, "highest_NQR_line_MHz": 3.97}, "V": {"Vzz_1e21_V_per_m2": 2.2, "asymmetry": 0.97, "isotope": "51V", "quadrupole_coupling_size_MHz": 2.77, "highest_NQR_line_MHz": 0.533}, "Ni": {"Vzz_1e21_V_per_m2": -2.38, "asymmetry": 0.85, "isotope": "61Ni", "quadrupole_coupling_size_MHz": 9.32, "highest_NQR_line_MHz": 5.19}}}, "structure": {"cell": {"a": 4.852, "b": 5.155, "c": 7.328}, "sites": [["Zr", "4e", 0, 0.25, 0.6209], ["V", "4c", 0.25, 0.25, 0.25], ["Ni", "4a", 0, 0, 0]], "relaxed_in": "r²SCAN", "starting_structure": "a calculated one from the Alexandria database"}, "ground_state": {"method": "r²SCAN", "program": "our DFT code", "energy_above_hull_meV_per_atom": 99, "magnetic_order": "ferrimagnetic", "kind_of_order_is_decided_in_this_method": false}, "notes_on_the_results": {"notes": ["By Löwdin's projections, V's d orbitals hold 4.02 electrons, and dxy + dx²−y² − (dxz + dyz)/2 − dz² is −0.27, with z along the axis of Vzz. These counts move charge from anions to cations, so they compare only between sites with like neighbours, and to about 0.03 electron. A positive imbalance makes Vzz more positive, but uneven p orbitals, which aren't counted, often outweigh it.", "At Zr and Ni, a coarser mesh of k-points may change the gradient by up to a quarter, or by 0.04 × 10²¹ V/m² where it is small.", "The gradients are those of the magnetic state, whose order, uneven filling of the orbitals or slight distortion can give a site a gradient or an asymmetry that the structure's symmetry forbids. Where it makes a site's atoms differ, the largest is given. Vzz runs from ±1.58 to 2.20 at V. An NQR line leaves out the hyperfine field of that order, which would split it.", "Where the asymmetry is near 1, Vzz's sign and axis say little.", "The remaining notes are on the crystal's structure and ground state.", "Another structure of this formula, one from the Materials Project in space group Amm2, lies 22 meV per atom below the crystal.", "The magnetic order is undecided, since the lowest states are too close to rank with confidence.", "In its magnetic order, a distortion shifts atoms by up to 0.02 Å, which is averaged out in the structure that is given."]}, "run_times": {"this_property": ["Our DFT code, r²SCAN single point with electric field gradients, 2 runs (12 atoms, spin-polarised): 1.7 min (490 k-points) and 2.6 min (1,078 k-points) on 16 vCPUs (Intel Xeon).", "Our DFT code, r²SCAN single point (12 atoms, 512 k-points, spin-polarised): 2.0 min on 16 vCPUs (Intel Xeon).", "Together these used 1.7 vCPU-hours."]}}